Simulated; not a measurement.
{"formula": "HfTiO4", "space_group": "P-1", "property": "core-level shift in X-ray photoemission", "of": {"line": "Ti 2p", "reference": "titanium, in space group 194"}, "method": {"name": "r²SCAN without spin–orbit coupling, with a core electron taken out of one atom in a supercell of 72 atoms, and the valence electrons relaxed (ΔSCF). Our own script subtracts the reference crystal's result", "program": "VASP 6.6.1, with our DFT code and pydefect 0.10.1 for a charged supercell's images", "known_error": "In our tests on 16 lines of oxides with a gap, 11 shifts were 0.4 to 1.5 eV above the measured ones, by 1.1 on average, and the others, which were Ti's and those of the narrow-gap Bi₂O₂Se, were up to 0.8 below them."}, "notes": ["The hole leaves the supercell charged. The screening part includes a correction of +0.42 eV for its periodic images, with the electrons' permittivity of 5.0 to 5.6 that our DFT code gives in r²SCAN.", "Counted from the valence band's top, as the known error's measurements of such crystals are too, a shift tells as much of that top as of the atom's charge. Counted from the Fermi level, as most spectra are, the line would lie higher by up to that top's real distance from the conduction band. The top is r²SCAN's, whose error differs between kinds of state, so a small shift between two crystals with unlike tops may be the functional's.", "A positive shift is a higher binding energy than the reference's. The initial-state part is from the level's depth in the ground state, and the screening part is positive where the hole is screened less well than in the reference. Satellites, vibrations and surfaces are left out.", "The level's depth is from the crystal's own cell, and the screening part from two runs of the supercell with the same settings, with the hole and without. There the hole's atom is a species of its own, and the others may have softer PAW files.", "The reference was calculated at its measured structure.", "The remaining notes are on the crystal's structure and ground state.", "In a wide-gap oxide of Ti, V, Nb, Ta, Mo or W, the gap in r²SCAN is typically 0 to 15% below the measured edge of absorption, by our tests."], "structure": {"cell": {"a": 4.88, "b": 5.021, "c": 5.354, "alpha": 94.65, "beta": 92.22, "gamma": 94.22}, "sites": [["Hf", "2i", 0.0248, 0.2801, 0.2184], ["Ti", "2i", 0.473, 0.2427, 0.6911], ["O", "2i", 0.218, 0.0831, 0.8826], ["O", "2i", 0.2474, 0.5915, 0.0779], ["O", "2i", 0.2557, 0.524, 0.5628], ["O", "2i", 0.291, 0.0434, 0.3849]], "relaxed_in": "r²SCAN", "starting_structure": "an ordered model of a disordered alloy, made by putting other elements into a structure from the Materials Project or the Crystallography Open Database and relaxing it with the learned potential PET-OMat"}, "values": {"binding_energy_from_the_valence_band_top_eV": 455.22, "binding_energy_shift_eV": 1.42, "initial_state_part_eV": -0.45, "screening_part_eV": 1.87, "counted_from": "the valence band's top", "reference_counted_from": "the Fermi level"}, "ground_state": {"method": "r²SCAN", "program": "our DFT code", "energy_above_hull_meV_per_atom": 16, "magnetic_order": "none"}, "run_times": {"this_property": ["Our DFT code, r²SCAN DFPT permittivity and Born charges with their ground state (12 atoms, 80 k-points, further k-points of its own for the field's response): 7 s on 16 vCPUs (AMD EPYC).", "pydefect, image-charge correction: 2 s on 4 vCPUs (AMD EPYC).", "Its runs, timed or not, include those on its reference."]}}